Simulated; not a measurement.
{"material": "WSeTe on MoSeTe", "family": "stacked monolayers of transition-metal dichalcogenides", "design": {"first": "MoSeTe", "second": "WSeTe"}, "what": "The band offsets of one monolayer on another. The barrier for an electron is the second sheet's conduction edge less the first's, and for a hole the first's valence edge less the second's. Where a sheet's two faces are of different elements, the one named last faces the other sheet. A polar sheet's free structure may be given either way up. No sheet's stability was tested. Structures are Cartesian, in Å.", "method": "Each free sheet is relaxed in r²SCAN+rVV10 within its structure type, after a rough relaxation in PBEsol. Its band edges against the vacuum are HSE06's, with r²SCAN's shift by spin–orbit coupling. A slightly strained common cell, relaxed in r²SCAN+rVV10, adds the dipole that joining makes. It stands for a twisted or incommensurate stack, on which the spacing and binding depend. The sheets' mixing of states and screening of each other are left out, as are excitons, and an alloy is one ordered cell. All is in VASP, without spin polarisation.", "check_against_measurements": {"summary": "Five measured barriers for electrons, all between dichalcogenides of Mo, W or Pt, were missed by 0.07 eV on average, and the difference between two that share a sheet by 0.13 eV, against 0.29 for predicting no change. Three are differences of excitons' energies that neglect their binding, so are probably too small (Baranowski 2017, Catanzaro 2023, Zhao 2024), one is converted from a valence offset (Li 2021, with Goryca 2019's gaps), and the only one from tunnelling spectra was missed by 0.26 eV (Zhang 2025). No polar sheet, no sheet of Zr, Hf or Pd, and no gap or binding energy was checked.", "properties": {"barrier for electrons": {"bar": "missed, with only five measured junctions and four independent changes, where it asks for six of each (their error in a change was 0.13 eV, against 0.29 for predicting none)", "least_change_taken_as_resolved": "0.3 eV"}}, "failed": {"barrier for holes": "an error in a change of 1.12 eV, against a bar of 0.35 and 1.07 for predicting no change, mostly through three doubtful measurements among nine"}}, "caution": "Some of these results are doubtful; see the notes after them.", "first": {"name": "MoSeTe", "formula": "MoTeSe", "structure_type": "trigonal prisms, like MoS₂", "edges_against_the_facing_vacuum_eV": {"r2SCAN": {"valence": -4.926, "conduction": -3.547}, "HSE06": {"valence": -5.104, "conduction": -3.388}, "HSE06_with_spin_orbit_shift": {"valence": -4.988, "conduction": -3.395}}, "edges_in_this_cell's_zone": ["K", "K"], "gap_eV": 1.592, "least_direct_gap_eV": 1.592, "vacuum_rise_from_far_to_facing_side_eV": -0.82, "before_relaxing": {"symbols": ["Se", "Mo", "Te"], "cell": [[3.3536, 0.0, 0.0], [-1.6768, 2.904303, 0.0], [0.0, 0.0, 17.613473]], "positions": [[-0.0, 1.936202, 7.0], [0.0, 0.0, 8.674731], [-0.0, 1.936202, 10.613473]]}, "relaxed": {"symbols": ["Se", "Mo", "Te"], "cell": [[3.423682, 0.0, 0.0], [-1.711841, 2.964995, 0.0], [0.0, 0.0, 17.458476]], "positions": [[-0.0, 1.976664, 7.0], [-0.0, 0.0, 8.606471], [-0.0, 1.976664, 10.458476]]}}, "second": {"name": "WSeTe", "formula": "WTeSe", "structure_type": "trigonal prisms, like MoS₂", "edges_against_the_facing_vacuum_eV": {"r2SCAN": {"valence": -4.731, "conduction": -3.255}, "HSE06": {"valence": -4.903, "conduction": -3.104}, "HSE06_with_spin_orbit_shift": {"valence": -4.648, "conduction": -3.154}}, "edges_in_this_cell's_zone": ["K", "K"], "gap_eV": 1.493, "least_direct_gap_eV": 1.493, "vacuum_rise_from_far_to_facing_side_eV": -0.772, "before_relaxing": {"symbols": ["Se", "W", "Te"], "cell": [[3.3667, 0.0, 0.0], [-1.68335, 2.915648, 0.0], [0.0, 0.0, 17.626594]], "positions": [[-0.0, 1.943765, 7.0], [0.0, 0.0, 8.681272], [-0.0, 1.943765, 10.626594]]}, "relaxed": {"symbols": ["Se", "W", "Te"], "cell": [[3.420132, 0.0, 0.0], [-1.710066, 2.961921, 0.0], [0.0, 0.0, 17.471381]], "positions": [[-0.0, 1.974614, 7.0], [-0.0, 0.0, 8.614194], [-0.0, 1.974614, 10.471381]]}}, "alignment": "type II, with electrons in MoSeTe and holes in WSeTe, 1.27 eV apart", "barriers_from_first_into_second_eV": {"electron": 0.219, "hole": -0.318}, "stack": {"principal_strains": [[-0.0005, -0.0005], [0.0005, 0.0005]], "spacing_A": 3.959, "rigid_binding_meV_per_A2": 17.44, "rise_of_second_sheet_by_the_dipole_eV": -0.021, "before_relaxing": {"symbols": ["Se", "Mo", "Te", "Se", "Mo", "Te", "Se", "Mo", "Te", "Se", "Mo", "Te", "Se", "Mo", "Te", "Se", "Mo", "Te", "Se", "Mo", "Te", "Se", "W", "Te", "Se", "W", "Te", "Se", "W", "Te", "Se", "W", "Te", "Se", "W", "Te", "Se", "W", "Te", "Se", "W", "Te"], "cell": [[9.053515, 0.0, 0.0], [-4.526758, 7.840575, 0.0], [0.0, 0.0, 24.511857]], "positions": [[3.880077, 0.746721, 7.0], [5.820117, 1.120082, 8.606471], [3.880077, 0.746721, 10.458476], [3.233397, 4.106968, 7.0], [5.173437, 4.480328, 8.606471], [3.233397, 4.106968, 10.458476], [0.646679, 1.866803, 7.0], [2.586718, 2.240164, 8.606471], [0.646679, 1.866803, 10.458476], [2.586717, 7.467214, 7.0], [0.0, 0.0, 8.606471], [2.586717, 7.467214, 10.458476], [-1e-06, 5.22705, 7.0], [1.940039, 5.600411, 8.606471], [-1e-06, 5.22705, 10.458476], [6.466796, 2.986886, 7.0], [-0.64668, 3.360246, 8.606471], [6.466796, 2.986886, 10.458476], [-3.233399, 6.347132, 7.0], [-1.29336, 6.720493, 8.606471], [-3.233399, 6.347132, 10.458476], [5.483437, 0.916721, 17.511857], [6.776796, 2.410164, 15.897663], [5.483437, 0.916721, 14.040476], [2.896718, 3.156886, 17.511857], [4.190078, 4.650328, 15.897663], [2.896718, 3.156886, 14.040476], [-2.276719, 7.637214, 17.511857], [3.543398, 1.290082, 15.897663], [-2.276719, 7.637214, 14.040476], [0.31, 5.39705, 17.511857], [1.603359, 6.890493, 15.897663], [0.31, 5.39705, 14.040476], [-0.33668, 2.036804, 17.511857], [0.956679, 3.530246, 15.897663], [-0.33668, 2.036804, 14.040476], [3.543398, 6.517132, 17.511857], [0.31, 0.17, 15.897663], [3.543398, 6.517132, 14.040476], [6.130117, 4.276968, 17.511857], [-1.630039, 5.770411, 15.897663], [6.130117, 4.276968, 14.040476]]}, "relaxed": {"symbols": ["Se", "Mo", "Te", "Se", "Mo", "Te", "Se", "Mo", "Te", "Se", "Mo", "Te", "Se", "Mo", "Te", "Se", "Mo", "Te", "Se", "Mo", "Te", "Se", "W", "Te", "Se", "W", "Te", "Se", "W", "Te", "Se", "W", "Te", "Se", "W", "Te", "Se", "W", "Te", "Se", "W", "Te"], "cell": [[9.053515, 0.0, 0.0], [-4.526758, 7.840575, 0.0], [0.0, 0.0, 24.89306]], "positions": [[3.879894, 0.746414, 7.001133], [5.819706, 1.119898, 8.607904], [3.879723, 0.747763, 10.463853], [3.233261, 4.107331, 7.001025], [5.174036, 4.480298, 8.608014], [3.234696, 4.109202, 10.460837], [0.646712, 1.866945, 7.000962], [2.587276, 2.240671, 8.607713], [0.649491, 1.866882, 10.460329], [2.586508, 7.466989, 7.00104], [-5.1e-05, -0.000264, 8.608256], [2.584429, 7.468552, 10.462364], [-0.000108, 5.227053, 7.0], [1.939905, 5.600911, 8.60733], [-0.001636, 5.226096, 10.457072], [6.467149, 2.986955, 7.001128], [-0.646545, 3.359423, 8.607239], [6.467252, 2.984223, 10.463131], [-3.23319, 6.347048, 7.000969], [-1.294109, 6.720748, 8.607742], [-3.233795, 6.346009, 10.462746], [5.483553, 0.916456, 17.892054], [6.775808, 2.410784, 16.278464], [5.484575, 0.917458, 14.417952], [2.896707, 3.156943, 17.892468], [4.18997, 4.650063, 16.278564], [2.895908, 3.153555, 14.421036], [-2.276634, 7.637215, 17.892332], [3.543467, 1.28909, 16.278535], [-2.275769, 7.638092, 14.419413], [0.309713, 5.397025, 17.89306], [1.604423, 6.891156, 16.278894], [0.311598, 5.397898, 14.425042], [-0.336662, 2.036961, 17.892454], [0.956487, 3.52966, 16.279769], [-0.339678, 2.038049, 14.421756], [3.543653, 6.516941, 17.892651], [0.310285, 0.170008, 16.278169], [3.544545, 6.515801, 14.420107], [6.12999, 4.277362, 17.892088], [-1.630122, 5.770964, 16.278783], [6.129196, 4.27792, 14.419588]]}}, "notes_on_the_results": {"warnings": ["One barrier is too near zero for this method to settle the type of alignment."]}, "run_times": ["r²SCAN+rVV10 relaxation of a free sheet in VASP, on 9×9 k-points, 2 runs (3 atoms): 276 to 325 s each on 16 vCPUs (Intel Xeon).", "r²SCAN and HSE06 bands of a free sheet in VASP, on 18×18 k-points, 2 runs (3 atoms): 241 to 312 s each on 16 vCPUs (Intel Xeon).", "r²SCAN bands of a free sheet with spin–orbit coupling in VASP, on 36×36 k-points, 2 runs (3 atoms): 333 to 416 s each on 16 vCPUs (AMD EPYC, Intel Xeon).", "r²SCAN+rVV10 search for the stack's spacing in VASP, on 3×3 k-points (42 atoms): 3,201 s on 16 vCPUs (AMD EPYC).", "r²SCAN+rVV10 relaxation of the stack in VASP, on 3×3 k-points (42 atoms): 1,139 s on 16 vCPUs (AMD EPYC).", "r²SCAN+rVV10 energy and dipole of the stack in VASP, on 3×3 k-points (42 atoms): 666 s on 16 vCPUs (AMD EPYC).", "r²SCAN+rVV10 energy and dipole of the stack's lower sheet in VASP, on 3×3 k-points (21 atoms): 396 s on 16 vCPUs (AMD EPYC).", "r²SCAN+rVV10 energy and dipole of the stack's upper sheet in VASP, on 3×3 k-points (21 atoms): 666 s on 16 vCPUs (AMD EPYC)."]}